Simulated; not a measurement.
{"formula": "SrAcGaS4", "space_group": "P2_1/m", "property": "orbital make-up of the electronic states", "method": {"name": "r²SCAN+rVV10, with Löwdin's projections of the states", "program": "our DFT code", "known_error": "In our tests on 61 crystals, our DFT code and VASP agreed within 0.05 eV on a centre and 1 point on a share nine times in ten, but another choice of orbitals often changes a share by 10 to 60% of itself, and typically moves a centre by 0.1 eV, or by 0.3 for an early metal's d and 0.7 for a metal's p."}, "notes": ["Our DFT code projects the states on free atoms' orbitals, made orthogonal by Löwdin's method, and our own script averages over energy, so counts and shares are approximate.", "A shell's centre is the mean energy of the middle 80% of its filled states, over all its element's atoms, and its marks are the means around their 10% and 90% points. Its count includes its share of the bonds, so a formally empty shell has one too.", "Energies are from the valence-band top, and states are counted down to −12 eV, or −17 for Ga 4s, Ga 4p, Ac 6d and S 3p. A shell may have gaps between its marks, so its centre is a mean and needn't be a level. Weight in a distant band can pull a mark far out, and the centre too.", "The shares of the highest filled and the lowest empty state are means over any states that are degenerate with them. Those within 0.3 eV can differ, since a flatter band nearby can outweigh that state.", "The rest of the states lies in shells that aren't named, such as most elements' outer s, or in no orbital, as between the atoms. Most metals' empty p shells aren't projected on, so their neighbours' counts and shares take in part of that weight.", "The empty d shell of Sr is projected on for the shares, and not for the counts.", "The d shells of Sr and Ac are wide enough to take in part of the neighbours' states, so their weight in the filled states can be too high.", "The f shell of Ac is empty in the free atom, so its count is mixed in from other states, and its weight in the filled states depends much on the projection.", "The values leave out spin–orbit coupling.", "The remaining notes are on the crystal's structure and ground state.", "The gap in r²SCAN+rVV10 is typically 20 to 30% too narrow, by our tests."], "structure": {"cell": {"a": 6.719, "b": 6.655, "c": 8.271, "beta": 107.8}, "sites": [["Sr", "2e", 0.2349, 0.25, 0.4333], ["Ga", "2e", 0.7264, 0.25, 0.7973], ["Ac", "2e", 0.2743, 0.25, 0.9446], ["S", "2e", 0.9057, 0.25, 0.0812], ["S", "2e", 0.925, 0.25, 0.623], ["S", "4f", 0.5017, 0.0076, 0.2569]], "relaxed_in": "r²SCAN+rVV10", "starting_structure": "a calculated one from the Alexandria database"}, "values": {"filled_shells": {"Ga 4s": {"electrons_per_atom": 0.9, "centre_eV": -8.0, "lower_mark_eV": -13.3, "upper_mark_eV": -5.3}, "Ga 4p": {"electrons_per_atom": 1.8, "centre_eV": null, "lower_mark_eV": null, "upper_mark_eV": -2.4}, "Ac 6d": {"electrons_per_atom": 1.7, "centre_eV": null, "lower_mark_eV": null, "upper_mark_eV": -1.3}, "Ac 5f": {"electrons_per_atom": 0.5, "centre_eV": -3.09, "lower_mark_eV": -10.9, "upper_mark_eV": -0.9}, "S 3p": {"electrons_per_atom": 4.8, "centre_eV": -2.09, "lower_mark_eV": -4.2, "upper_mark_eV": -0.9}}, "shares_within_0.3_eV_of_the_valence_band_top_percent": {"S 3p": 93, "Ac 5f": 1, "Ga 4p": 1, "Sr 4d": 1, "Ac 6d": 1, "the rest": 3}, "shares_within_0.3_eV_of_the_conduction_band_bottom_percent": {"Ac 6d": 52, "Sr 4d": 27, "S 3p": 7, "Ga 4p": 3, "Ac 5f": 2, "Ga 4s": 2, "the rest": 7}, "shares_of_the_highest_filled_state_percent": {"S 3p": 95, "Ac 6d": 1, "Sr 4d": 1, "Ga 4p": 1, "the rest": 2}, "shares_of_the_lowest_empty_state_percent": {"Ac 6d": 52, "Sr 4d": 29, "S 3p": 6, "Ga 4p": 2, "Ga 4s": 2, "Ac 5f": 1, "the rest": 7}}, "ground_state": {"method": "r²SCAN+rVV10", "program": "our DFT code", "energy_above_hull_meV_per_atom": 38, "magnetic_order": "none"}, "notes_on_the_results": {"notes": ["Part of Ga 4p lies far down, among the s bands, which pull its lower mark down to −12.9 eV, and can pull its centre too, which comes out at −6.33 eV, so neither is given as a value.", "Part of Ac 6d lies far down, among the s bands, which pull its lower mark down to −12.1 eV, and can pull its centre too, which comes out at −4.05 eV, so neither is given as a value."]}, "run_times": {"this_property": ["Our DFT code, r²SCAN+rVV10 single point with density of states, 2 runs (14 atoms, 4×4×4 k-mesh, 567-point k-mesh for the density of states): 56 to 83 s each on 16 vCPUs (Intel Xeon).", "Of these, the runs added for the analysis of the shells (methods run: r²SCAN+rVV10) used 15 vCPU-minutes.", "Of these, the runs added for the analysis of the band edges (methods run: r²SCAN+rVV10) used 22 vCPU-minutes.", "A calculation may also rest on runs that weren't added for it."]}}